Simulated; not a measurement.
{"formula": "Sr2YNi2AlO7", "space_group": "Ima2", "property": "electric field gradients and quadrupole couplings", "method": {"name": "r²SCAN+U (U = 2.4 eV on Ni)", "program": "our DFT code", "known_error": "In our tests on 74 crystals, none a known magnet or with a U, 83 quadrupole couplings lay typically 10% from the measured ones, but small ones can be far off, and in four salts with nearly degenerate d orbitals Fe's Mössbauer splittings were mostly 1.6 to 3 times too large."}, "notes": ["The gradients are for atoms at rest. Vzz is the tensor's principal value of largest size. A coupling is the size of eQVzz/h, for the isotope's tabulated quadrupole moment Q (Stone, IAEA, INDC(NDS)-0833, 2021). A site's number counts its element's sites in the structure's order.", "The gradient at Ni is less sure than the known error says. In our repeats of gradients over 0.3 × 10²¹ V/m² that passed our other checks, our DFT code's and VASP's sizes differed by over a quarter at 17 of 48 sites of Ni and 12 of 44 of Ir, against 4% of all others.", "The gradients are those of the magnetic state, whose order, uneven filling of the orbitals or slight distortion can give a site a gradient or an asymmetry that the structure's symmetry forbids. Where it makes a site's atoms differ, the largest is given. An NQR line leaves out the hyperfine field of that order, which would split it.", "The remaining notes are on the crystal's structure and ground state.", "In our tests on oxides of divalent Mn or Ni, the gap in r²SCAN with a U was mostly too narrow, by up to 1.8 eV.", "r²SCAN+U can choose the wrong magnetic order, or give one to a crystal that really has none."], "caution": "Some of these results are doubtful; see the notes after them.", "structure": {"cell": {"a": 21.712, "b": 5.614, "c": 5.481}, "sites": [["Sr", "8c", 0.1515, 0.0161, 0], ["Y", "4a", 0, 0, -0.005], ["Ni", "8c", 0.0836, 0.4993, 0.0022], ["Al", "4b", 0.25, 0.5757, 0.9719], ["O", "4b", 0.25, 0.6656, 0.6601], ["O", "8c", 0.0636, 0.2316, 0.2348], ["O", "8c", 0.0703, 0.7309, 0.2721], ["O", "8c", 0.1785, 0.0578, 0.5218]], "relaxed_in": "r²SCAN+U (U = 2.4 eV on Ni)", "starting_structure": "a calculated one from the Materials Project"}, "values": {"sites": {"Sr": {"Vzz_1e21_V_per_m2": 3.81, "asymmetry": 0.67, "isotope": "87Sr", "quadrupole_coupling_size_MHz": 28.1, "highest_NQR_line_MHz": 4.51}, "Y": {"Vzz_1e21_V_per_m2": -3.87, "asymmetry": 0.07}, "Ni": {"Vzz_1e21_V_per_m2": 11.8, "asymmetry": 0.08, "isotope": "61Ni", "quadrupole_coupling_size_MHz": 46.3, "highest_NQR_line_MHz": 23.2}, "Al": {"Vzz_1e21_V_per_m2": -2.77, "asymmetry": 0.3, "Vzz_axis": "along a", "isotope": "27Al", "quadrupole_coupling_size_MHz": 9.82, "highest_NQR_line_MHz": 2.9}, "O1": {"Vzz_1e21_V_per_m2": 3.33, "asymmetry": 0.84, "isotope": "17O", "quadrupole_coupling_size_MHz": 2.06, "highest_NQR_line_MHz": 0.56}, "O2": {"Vzz_1e21_V_per_m2": 5.22, "asymmetry": 0.37, "isotope": "17O", "quadrupole_coupling_size_MHz": 3.23, "highest_NQR_line_MHz": 0.945}, "O3": {"Vzz_1e21_V_per_m2": 5.1, "asymmetry": 0.54, "isotope": "17O", "quadrupole_coupling_size_MHz": 3.16, "highest_NQR_line_MHz": 0.901}, "O4": {"Vzz_1e21_V_per_m2": 5.09, "asymmetry": 0.21, "isotope": "17O", "quadrupole_coupling_size_MHz": 3.15, "highest_NQR_line_MHz": 0.937}}}, "ground_state": {"method": "r²SCAN+U", "program": "our DFT code", "energy_above_hull_meV_per_atom": 54, "magnetic_order": "antiferromagnetic"}, "notes_on_the_results": {"notes": ["By Löwdin's projections, Al's p orbital along the axis of Vzz holds 0.46 electrons, and the two across it 0.41 each on average. These counts move charge from anions to cations, so they compare only between sites with like neighbours, and to about 0.03 electron. In our tests an imbalance of under 0.2 electron followed the gradient poorly.", "Where the asymmetry is near 1, Vzz's sign and axis say little."]}, "run_times": {"this_property": ["Our DFT code, r²SCAN+U single point with electric field gradients (52 atoms, 64 k-points, spin-polarised): 4.0 min on 16 vCPUs (AMD EPYC).", "Our DFT code, r²SCAN+U single point (52 atoms, 64 k-points, spin-polarised): 5.0 min on 16 vCPUs (AMD EPYC).", "Together these used 2.4 vCPU-hours."]}}